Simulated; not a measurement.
{"formula": "Ra2MnThO6", "space_group": "Fm-3m", "property": "relaxed structure and formation energy", "method": {"name": "r²SCAN+U (U = 1.7 eV on Mn)", "program": "our DFT code", "known_error": "On oxides and halides with a U in our tests, it missed measured formation enthalpies by 0.03 eV per atom and volumes by 1% on average."}, "notes": ["DFT took every step of the relaxation. No distortion of lower symmetry was looked for, except any that an order of spins or orbitals brings, so the crystal may be unstable against one.", "The values with spin–orbit coupling rest on a further run, with no atom moved and the spins started along c. All the others leave it out. In our tests on ThN and ThTe, the coupling raised the formation energy by 0.01 eV per atom in our DFT code, but by 0.06 and 0.03 in VASP.", "The hull is built from a list of measured and predicted phases of these elements, in the same method. Most of those were relaxed by a learned potential and then loosely by DFT, which in a few left the potential's cell as it was.", "The energies of the metals with a U, and of O₂, F₂ and Cl₂, each have a shift that is fitted to measured formation enthalpies.", "The formation energy is relative to bcc Ra, Mn's fitted energy, fcc Th and O₂'s fitted energy.", "Our list of phases has no other structure of this formula, so none was compared.", "Nearly all the compounds of Ra from which the hull is built are copies of like elements' compounds, so a missing competing phase is likelier than usual.", "Its gap is called direct or indirect in the zone of the magnetic cell, which is twice as large as the crystal's primitive cell and folds its bands.", "In our tests on oxides, the gap in r²SCAN with a U missed measured ones by 0.5 eV on average, and was about as often too wide as too narrow.", "With spin–orbit coupling a gap in r²SCAN+U is usually too narrow, so it needn't be nearer the real one than the gap without.", "r²SCAN+U can choose the wrong magnetic order, or give one to a crystal that really has none."], "values": {"formation_energy_eV_per_atom": -3.039, "energy_above_hull_meV_per_atom": 40, "band_gap_eV": 2.67, "gap_is_direct": false, "least_direct_gap_eV": 2.74, "density_g_per_cm3": 9.08, "volume_Å3_per_atom": 15.27, "magnetic_order": "antiferromagnetic", "kind_of_order_is_decided_in_this_method": true, "net_moment_μB_per_formula_unit": 0.0, "formation_energy_with_spin_orbit_eV_per_atom": -3.04, "band_gap_with_spin_orbit_eV": 2.49, "dimensions_of_bonding": 3, "is_polar": false, "nearest_neighbours_Å": {"Mn–O": 1.95, "Th–O": 2.29, "Ra–O": 3.0}, "neighbours": {"Ra": "12 O at 3.00 Å [RaO₁₂ cuboctahedron]", "Mn": "6 O at 1.95 Å [MnO₆ octahedron]", "Th": "6 O at 2.29 Å [ThO₆ octahedron]", "O": "1 Mn at 1.95 Å, 1 Th at 2.29 Å and 4 Ra at 3.00 Å"}, "shortest_distances_of_other_pairs_Å": {"Ra–Mn": 3.67, "Ra–Th": 3.67}, "lowest_mixture_of_other_formulas": [{"formula": "Ra4Mn3ThO12", "space_group": "R-3m", "share_of_atoms": 0.667, "formation_energy_eV_per_atom": -2.793, "structure_is_by_analogy": true}, {"formula": "RaThO3", "space_group": "Pnma", "share_of_atoms": 0.333, "formation_energy_eV_per_atom": -3.653, "structure_is_by_analogy": true}], "energy_above_that_mixture_meV_per_atom": 40}, "structure": {"cell": {"a": 8.485}, "sites": [["Ra", "8c", 0.25, 0.25, 0.25], ["Mn", "4a", 0, 0, 0], ["Th", "4b", 0.5, 0.5, 0.5], ["O", "24e", 0.2297, 0, 0]], "relaxed_in": "r²SCAN+U (U = 1.7 eV on Mn)", "before_relaxation": {"source": "a guess, made by putting other elements into another crystal's structure, with its cell estimated from like compounds, by learned potentials and a fit to DFT's volumes", "space_group": "Fm-3m", "cell": {"a": 8.513}, "sites": [["Ra", "8c", 0.25, 0.25, 0.25], ["Mn", "4a", 0, 0, 0], ["Th", "4b", 0.5, 0.5, 0.5], ["O", "24e", 0.2288, 0, 0]]}}, "notes_on_the_results": {"notes": ["Through its 12 O, Ra shares faces with 6 Ra, 4 Mn and 4 Th, and corners with 12 Ra. Through its 6 O, Mn shares faces with 8 Ra, and corners with 6 Th. Through its 6 O, Th shares faces with 8 Ra, and corners with 6 Mn.", "The relaxed crystal is itself among the listed phases, one built by analogy with a form of Ba₂MnUO₆.", "Radium and thorium have no stable isotopes, so this crystal is radioactive.", "Occupations of the d shells' natural orbitals, out of 1 for each spin, with U = 1.7 eV on Mn: Mn, majority 0.99 × 3, 0.51 × 2 and minority 0.31 × 2, 0.11 × 3."]}, "run_times": {"relaxation_and_ground_state": ["Our DFT code, r²SCAN+U single point, 7 runs: from 9 s (10 atoms, 4×4×4 k-mesh, light settings) to 62 s (10 atoms, 8×8×8 k-mesh, spin-polarised) on 4 vCPUs (Intel Xeon), summing to 3.8 min.", "Our DFT code, r²SCAN+U single point (20 atoms, 256 k-points, spin-polarised): 44 s on 16 vCPUs (Intel Xeon).", "Our DFT code, r²SCAN+U relaxation (10 atoms, 4×4×4 k-mesh, spin-polarised, 5 steps): 54 s on 4 vCPUs (Intel Xeon).", "Our DFT code, r²SCAN+U single point with band energies, 3 runs (20 atoms, 256 k-points, spin-polarised): from 19 s (bands at 30 k-points) to 65 s (bands at 43 k-points) on 16 vCPUs, summing to 2.2 min.", "Our DFT code, r²SCAN+U single point with band energies (20 atoms, 25 k-points, bands at 11 k-points, spin-polarised): 52 s on 4 vCPUs (Intel Xeon).", "Our DFT code, r²SCAN+U+SOC single point with band energies, 2 runs (20 atoms, 25 k-points): 52 s (bands at 11 k-points) and 8.2 min (with a search for the band edges over many further k-points) on 16 vCPUs (AMD EPYC).", "Together these used 3.6 vCPU-hours."]}}